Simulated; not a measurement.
{"formula": "Ag4Au3", "space_group": "C2/m", "property": "orbital make-up of the electronic states", "method": {"name": "r²SCAN, with Löwdin's projections of the states", "program": "our DFT code", "known_error": "In our tests on 61 crystals, our DFT code and VASP agreed within 0.05 eV on a centre and 1 point on a share nine times in ten, but another choice of orbitals often changes a share by 10 to 60% of itself, and typically moves a centre by 0.1 eV, or by 0.3 for an early metal's d and 0.7 for a metal's p."}, "notes": ["Our DFT code projects the states on free atoms' orbitals, made orthogonal by Löwdin's method, and our own script averages over energy, so counts and shares are approximate.", "A shell's centre is the mean energy of the middle 80% of its filled states, over all its element's atoms, and its marks are the means around their 10% and 90% points. Its count includes its share of the bonds, so a formally empty shell has one too.", "Energies are from the Fermi level, and states are counted down to −12 eV. A shell may have gaps between its marks, so its centre is a mean and needn't be a level. Weight in a distant band can pull a mark far out, and the centre too.", "Densities of states are of both spins, and are converged to about 5%, except beside narrow peaks and in dips. Those at the Fermi level are averaged over about 0.1 eV, so beside a steep edge they take in its tail.", "These states are calculated without spin–orbit coupling, which would split Au 5d."], "caution": "Some of these results are doubtful; see the notes after them.", "values": {"filled_shells": {"Ag 4d": {"electrons_per_atom": 9.9, "centre_eV": -4.6, "lower_mark_eV": -6.1, "upper_mark_eV": -3.0}, "Au 5d": {"electrons_per_atom": 9.8, "centre_eV": -4.24, "lower_mark_eV": -6.1, "upper_mark_eV": -2.5}}, "states_at_the_fermi_level_per_eV_per_atom": 0.24, "mean_states_per_eV_per_atom_in_ranges_from_the_fermi_level": {"−1.5 to 0 eV": 0.24, "−0.3 to 0 eV": 0.26, "0 to 0.3 eV": 0.24, "0 to 1.5 eV": 0.26}, "shares_at_the_fermi_level_percent": {"Au 5d": 11, "Ag 4d": 9, "the rest": 80}, "states_at_the_fermi_level_per_eV_per_atom_of_its_element": {"Ag 4d": 0.038, "Au 5d": 0.066}}, "structure": {"cell": {"a": 13.934, "b": 2.83, "c": 7.072, "beta": 116.65}, "sites": [["Ag", "4i", 0.0785, 0, 0.7029], ["Ag", "4i", 0.367, 0, 0.6012], ["Au", "2a", 0, 0, 0], ["Au", "4i", 0.2231, 0, 0.1551]], "relaxed_in": "r²SCAN", "starting_structure": "a calculated one from the Alexandria database"}, "ground_state": {"method": "r²SCAN", "program": "our DFT code", "energy_above_hull_meV_per_atom": 54, "magnetic_order": "none"}, "notes_on_the_results": {"notes": ["Within 1.5 eV of the Fermi level the density of states, per eV and atom and averaged over about 0.1 eV, is highest (0.28) at +1.10 eV. Within 1.5 eV of the Fermi level it is lowest (0.23) at −1.30 eV.", "The rest of the states lies in shells that aren't named, such as most elements' outer s, or in no orbital, as between the atoms. At the Fermi level it is so large that the named shells are a poor description. Most metals' empty p shells aren't projected on, so their neighbours' counts and shares take in part of that weight.", "The remaining notes are on the crystal's structure and ground state.", "The crystal lies 54 meV per atom above another structure of this formula, one from Alexandria in space group Immm."]}, "run_times": {"this_property": ["Our DFT code, r²SCAN single point with density of states (7 atoms, 1,014 k-points, 6,336-point k-mesh for the density of states): 2.0 min on 16 vCPUs (Intel Xeon)."]}}